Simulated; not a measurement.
{"formula": "MgCd3Te4", "space_group": "P-43m", "property": "pair of antisites", "of": {"defect": "Cd and Mg on each other's sites", "charge": 0}, "method": {"name": "r²SCAN+rVV10 supercell, relaxed in a fixed cell", "program": "dft", "known_error": "It wasn't checked against measurement; in seven tests a larger cell changed it by up to 0.34 eV, and may change it by more where the two atoms aren't neighbours or leave their sites."}, "notes": ["Two nearby atoms of unlike elements, from among Cd, Mg and Te, were exchanged in a supercell of 64 atoms that repeats every 13.0 Å, and all atoms were relaxed in the fixed cell.", "Only the neutral defect was calculated, though in a crystal with a gap a charged one may cost less.", "The values leave out spin–orbit coupling.", "The remaining notes are on the crystal's structure and ground state.", "The gap in r²SCAN+rVV10 is typically 20 to 30% too narrow, by our tests.", "With spin–orbit coupling a gap in r²SCAN+rVV10 is usually too narrow, so it needn't be nearer the real one than the gap without."], "caution": "Some of these results are doubtful; see the notes after them.", "structure": {"cell": {"a": 6.496}, "sites": [["Mg", "1a", 0, 0, 0], ["Cd", "3c", 0, 0.5, 0.5], ["Te", "4e", 0.2472, 0.2472, 0.2472]], "relaxed_in": "r²SCAN+rVV10", "starting_structure": "an ordered model of a disordered alloy, made by putting other elements into a structure from the Materials Project or the Crystallography Open Database and relaxing it with the learned potential PET-OMat"}, "values": {"energy_to_exchange_two_nearby_atoms_eV": -0.01}, "ground_state": {"method": "r²SCAN+rVV10", "program": "dft", "energy_above_hull_meV_per_atom": 2, "magnetic_order": "none"}, "notes_on_the_results": {"notes": ["The cheapest pair is Cd–Mg (4.59 Å), whose exchange takes −0.01 eV. Since that is below zero, the crystal is lower with some atoms exchanged than in this order.", "The mean distance to the atoms that were nearest to each site goes from 2.82 to 2.78 Å with Mg on Cd's site (4 Te) and from 2.78 to 2.82 Å with Cd on Mg's site (4 Te).", "The crystal's gap in r²SCAN+rVV10 is 1.63 eV, and the swap leaves no level deep in it, and no free electrons or holes.", "A learned potential (PET-OMat) gave DFT its first guess, and found no other low minimum by pushing the atoms around this pair, leaving aside any in which it goes back. Further pairs were relaxed only with that potential, which puts Cd–Te (2.82 Å) and Mg–Te (2.78 Å) higher, though it can misrank them."]}, "run_times": {"this_property": ["The learned potential PET-OMat, relaxations of a supercell with an antisite pair (64 atoms, 3 defect positions): 29 s on 16 vCPUs (AMD EPYC).", "r²SCAN+rVV10 relaxation in a fixed cell, 2 runs (64 atoms, 4 k-points, 4 steps): 36 to 60 s each on 16 vCPUs (AMD EPYC).", "r²SCAN+rVV10 single point, 3 runs (64 atoms): from 55 s (4 k-points, spin-polarised) to 2.9 min (3×3×3 k-mesh) on 16 vCPUs (AMD EPYC), summing to 4.9 min.", "r²SCAN+rVV10 single point, 2 runs (8 atoms): 8 s (32 k-points) and 15 s (6×6×6 k-mesh) on 4 vCPUs (AMD EPYC).", "Together these used 1.9 vCPU-hours.", "Its runs, timed or not, include those on the perfect crystal."]}}